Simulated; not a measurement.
{"fragment": "SiH2Cl2", "formula": "SiH2Cl2", "covered_by": "Cl*, 14 in the cell, or 8.9 a nm²", "face": "IrSi(011)", "about": "Part of a network of reactions for the thermal atomic layer deposition of IrSi on itself. The slab was cut from the crystal at rev-vdW-DF2's lattice (a = 5.556, b = 3.295, c = 6.265 Å), and is 7.4 Å thick, with its lowest 50% of atoms held and Si outermost. In rev-vdW-DF2 it had the lowest surface energy, by only 1 to 3%, of 38 endings of 9 low-index faces that aren't polar, each in its smallest cell, at chemical potentials midway between those of the film's equilibria with its two neighbouring solids. In rev-vdW-DF2's tests of this slab with Cl, CO and an adatom, a finer k-mesh than the energies' moved an energy of adsorption by up to 0.03 eV (1.6%), and more held layers by 0.07 eV (4.1%), where the percentages are of those energies' mean size.", "method": "Plane-wave PAW DFT in our DFT code. rev-vdW-DF2 made the structures and vibrations, from starts that learned potentials proposed, and r²SCAN+rVV10, optB88-vdW and RPBE are single points on those structures. optB88-vdW is close kin to rev-vdW-DF2, so their agreement shows little. RPBE has no dispersion, so it binds large fragments too weakly, to the slab and to each other. A star marks what is adsorbed. Energies are electronic, with no zero-point energy unless they say so. PET-MAD ran with D3 dispersion. The slab is Ir48Si48, with its lowest 48 atoms held, in a cell of 1.57 nm² by 27.5 Å, with a dipole correction. Its k-mesh is 2×2 shifted for structures and 2×2 shifted for energies, which are extrapolated from a Gaussian smearing of 0.2 eV. Each energy had a search for lower electronic states. rev-vdW-DF2's also tested for a magnet, and the other methods have spin only where it found one. In a bond or a structure the slab's atoms are marked (s) and the layer's (l), and z is from the slab's highest atom under the layer alone. Atoms count as bonded within 1.22 times the sum of their covalent radii plus 0.1 Å, and hollows of different stacking aren't told apart. Wavenumbers are with the slab held still, so by the reduced mass the stretch of a bond to one of its atoms is too low, by up to about half where that atom is much the lighter. The layer is held still too, so the stretch of a heavy atom's bond to one of its light atoms can be several times too low. The layer's copies are spectators, and whatever the equation names is added to them. Every structure has that same count, which stay whole on the slab but are arranged anew, and its energy is taken against the layer alone, as its own search arranged it, which needn't be the lowest way. What is added can squeeze the spectators into the rest of a small cell, which can cost more than on a wide face at this coverage. Only a metal atom that is added, bare or in a complex, may bond to spectators, and not if one of its ligands is their like. Any other bond to one counts as another species, and so as another step. Whether such a layer would form, or last at a process's temperature, isn't tested here.", "the_layer_alone_in_rev-vdW-DF2": {"copies_by_their_bonds": {"Cl to 1 Si": 8, "Cl to 2 Ir": 6}}, "known_errors": ["Against 9 binding energies of H, O and small molecules on Ru, Rh and Ir, derived from measurements, the mean absolute error was 0.33 eV (29% of the mean size) in rev-vdW-DF2, 0.49 (43%) in r²SCAN+rVV10, 0.33 (29%) in optB88-vdW and 0.29 (25%) in RPBE. In rev-vdW-DF2, all of them were too strong. RPBE's error is mostly that of NH₃ and two alkanes, which it binds too weakly or not at all. In rev-vdW-DF2, 7 differences between them of over 0.2 eV (0.61 on average) were 25% off, and 100% had the right sign. So rev-vdW-DF2 missed our pass mark (0.2 eV and 25%, with differences under 50% off and 85% right in sign). Trends between faces are barely tested. No measured case had a halogen, a precursor or a large ligand, or was on Mo or a compound.", "That check is of clean faces. Among spectators only two values were checked, water's binding among O on Ru and CO's barrier to burning among O on Rh (with 0.44 of a layer, against the measured 0.5), and the mean absolute error was 0.18 eV (20% of the mean size) in rev-vdW-DF2, 0.33 (37%) in r²SCAN+rVV10, 0.18 (21%) in optB88-vdW and 0.27 (30%) in RPBE. These are too few for a pass.", "A lower arrangement may exist. A fragment that is no step's reactant has seldom had such a start.", "Of 161 random states and tops on covered faces, a search twice as long from another seed found one lower by over 0.1 eV for 29 (18%), by 1.12 eV at most, and only a higher one for 25. It found one for 1 of the 2 that had none.", "In 14 random cases with no spin in the narrower cells, VASP's r²SCAN+rVV10 gave the saddles' heights over their two ends within 0.008 eV of this program's on average (1.0% of their mean size), and 0.04 eV at worst."], "search": "The learned potential PET-MAD relaxed 56 starts, and then 32 changes to the lowest. The starts brought the free molecule down onto the layer or into a hole in it, or took its poses from the clean face, so a lower form may lie behind a barrier. Another learned potential relaxed the lowest again. DFT relaxed 5 of the proposed structures.", "reaction": "SiH2Cl2(g) → SiH2Cl2*", "its_energy_eV": {"covered": {"rev-vdW-DF2": -0.32, "r²SCAN+rVV10": -0.38, "optB88-vdW": -0.43, "RPBE": 0.26, "range": "0.69 eV, 199% of their mean size (0.11 eV without RPBE)", "signs": "differ, but only by RPBE's"}, "clean": {"rev-vdW-DF2": -0.44, "r²SCAN+rVV10": -0.51, "optB88-vdW": -0.49, "RPBE": 0.24}}, "rise_from_the_clean_face_eV": {"rev-vdW-DF2": 0.12, "r²SCAN+rVV10": 0.14, "optB88-vdW": 0.06, "RPBE": 0.02, "range": "0.12 eV, of values near zero (0.08 eV without RPBE)", "signs": "too near zero to tell"}, "in_rev-vdW-DF2": {"bonded": "it lies clear of the slab", "bonded_on_the_clean_face": "no bond to the slab", "bonds_to_the_slab_Å": "none, and the nearest contact is 3.96 Å", "own_bonds_Å": {"Cl1–Si2": 2.06, "Si2–H3": 1.48, "Si2–H4": 1.48, "Si2–Cl5": 2.06}, "bader_charge_e": 0.01, "bader_charges_e": {"Cl1": -0.74, "Si2": 2.75, "H3": -0.63, "H4": -0.63, "Cl5": -0.74}, "work_function_eV": {"the_layer_alone": 5.97, "with_it": 6.14}, "wavenumbers_cm-1": "18 30 35 42 60 116 180 496 549 588 700 837 913 2200 2226", "to_the_nearest_spectators_Å": ["Si2–Cl(l) 3.47", "Cl1–Cl(l) 3.51", "Cl5–Cl(l) 3.63"], "structure_Å": "Cl1 0.00 0.00 4.46; Si2 -1.23 -1.62 4.13; H3 -1.22 -1.95 2.69; H4 -2.57 -1.31 4.66; Cl5 -0.49 -3.24 5.17; Cl(l) -2.86 0.58 2.01; Cl(l) 0.14 0.68 1.01; Cl(l) -0.77 -4.87 1.93"}, "doubts": ["Some of these results are doubtful; see the notes after them."], "notes_on_the_results": {"doubts": ["In rev-vdW-DF2 1 of 5 starts of SiH2Cl2* on the clean face didn't stay as they were. The lowest of those became SiHCl* + Cl* + H*, 1.90 eV below the given state, which may be short-lived."]}, "run_times": ["a search for a fragment's layers with the learned potential PET-MAD (120 atoms): 4,595 s on 16 vCPUs (AMD EPYC).", "anneals by molecular dynamics, and relaxations with a learned potential, and not DFT (110 atoms): 106 s on one shared H100.", "relaxations with a learned potential, and not DFT, 2 runs (110 to 115 atoms): 1 s each on one shared H100.", "rev-vdW-DF2 relaxation of a slab in our DFT code, 9 runs (110 to 115 atoms): 137 to 594 s each on 16 vCPUs (AMD EPYC, Intel Xeon).", "rev-vdW-DF2 single point on a slab in our DFT code, with a search for lower electronic states, 4 runs (110 to 115 atoms): 35 to 901 s each on 16 vCPUs (AMD EPYC, Intel Xeon).", "a search for a fragment's poses with the learned potential PET-MAD (101 atoms): 698 s on 16 vCPUs (AMD EPYC).", "a search for a fragment's poses among spectators with the learned potential PET-MAD (115 atoms): 366 s on 16 vCPUs (Intel Xeon).", "r²SCAN+rVV10 single point on a slab in our DFT code, with a search for lower electronic states, 2 runs (110 to 115 atoms): 416 to 527 s each on 16 vCPUs (Intel Xeon).", "optB88-vdW single point on a slab in our DFT code, with a search for lower electronic states, 2 runs (110 to 115 atoms): 38 to 63 s each on 16 vCPUs (AMD EPYC, Intel Xeon).", "RPBE single point on a slab in our DFT code, with a search for lower electronic states, 2 runs (110 to 115 atoms): 28 to 31 s each on 16 vCPUs (AMD EPYC).", "rev-vdW-DF2 force constants of an adsorbate by finite differences in our DFT code (115 atoms): 614 s on 16 vCPUs (AMD EPYC)."]}